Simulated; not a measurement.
{"formula": "Cu2RuCl6", "space_group": "R-3", "property": "plasma frequency and Fermi velocity", "method": {"name": "r²SCAN+rVV10", "program": "The DFT code and BoltzTraP2 26.3.1", "known_error": "In our tests on 28 metals, its plasma frequencies missed the measured ones by 13% in the median and were mostly too high, most of all in the magnets Fe and FeSn, at 1.7 and 2.6 times the measured."}, "notes": ["BoltzTraP2 interpolated the bands from 13266 irreducible k-points. The sums over the Fermi surface are at 300 K, without spin–orbit coupling. The plasma frequency is Drude's, unscreened. All electrons are taken to have one mean free path λ, which isn't calculated. Correlations that make electrons heavier are left out.", "These are the figures of the magnetic order that is given, and can change much with that order.", "The remaining notes are on the crystal's structure and ground state.", "r²SCAN binds monovalent Cu in halides too weakly against divalent Cu and the metal, by 0.3 to 0.5 eV for each Cu atom in our tests against measurement. So it makes the real CuCl, CuBr and CuI unstable, and halides with less Cu too stable.", "Without a U, r²SCAN+rVV10 can turn an insulating oxide or halide with moments into a metal.", "r²SCAN+rVV10 can give a metal moments that are too large, or that the real one lacks, and can choose the wrong order."], "caution": "The crystal's structure or ground state is in some doubt; see the notes after the results.", "structure": {"cell": {"a": 6.137, "c": 17.032}, "sites": [["Cu", "6c", 0, 0, 0.2534], ["Ru", "3a", 0, 0, 0], ["Cl", "18f", -0.0188, 0.3002, 0.9194]], "relaxed_in": "r²SCAN+rVV10", "starting_structure": "a calculated one, made by putting other elements into a structure from the Materials Project or the Crystallography Open Database and relaxing it with the learned potential PET-OMat"}, "values": {"plasma_frequency_eV": 1.08, "rms_fermi_velocity_1e5_m_per_s": 1.36, "resistivity_times_mean_free_path_1e-16_ohm_m2": 61.9, "lowest_plasma_frequency_eV": 0.56, "highest_plasma_frequency_eV": 1.26, "resistivity_times_mean_free_path_along_best_axis_1e-16_ohm_m2": 46.7, "resistivity_times_mean_free_path_along_worst_axis_1e-16_ohm_m2": 178, "spin_polarisation_of_current_percent": -100}, "ground_state": {"method": "r²SCAN+rVV10", "program": "dft", "energy_above_hull_meV_per_atom": 16, "magnetic_order": "ferromagnetic"}, "notes_on_the_results": {"notes": ["The plasma frequency is 1.26 eV in the ab plane and 0.56 along c, with a root mean square of 1.08.", "The resistivity times λ is 46.7 × 10⁻¹⁶ Ω m² in the ab plane and 178 along c, with a harmonic mean of 61.9.", "The mean plasma frequency is 0.00 eV for the majority spin and 1.08 eV for the minority spin, which add in squares. In these sums the two spins have 0.00 and 0.50 states per eV and atom. With one relaxation time, the current's spin polarisation is 100%, in favour of the minority spin.", "The remaining notes are on the crystal's structure and ground state.", "The Ru ions lie on a symmetry axis and, by a rough count from the net moment, may have their d level partly filled. Uniform strains that split it led to no clearly lower state, but no run started from a Jahn–Teller distortion that alternates from ion to ion. So r²SCAN+rVV10 could have missed a gap that needs such a distortion, or an order of the orbitals or charges.", "The ground state leaves out spin–orbit coupling, which is strong on Ru, and can change or remove the moments, and with them the order and any gap."]}, "run_times": {"this_property": ["r²SCAN+rVV10 single point with band energies, 37 runs (9 atoms, 8×8×8 k-mesh, spin-polarised): from 14 s (bands at 226 k-points) to 70 s (bands at 698 k-points) on 16 vCPUs, summing to 19 min.", "BoltzTraP2, band interpolation and Boltzmann transport, 4 runs (9 atoms, 9 bands): from 4 s (74 irreducible k-points) to 14 s (1,551 irreducible k-points) on 4 vCPUs (Intel Xeon), summing to 26 s.", "BoltzTraP2, band interpolation and Boltzmann transport, 2 runs (9 atoms, 9 bands): 73 s (4,512 irreducible k-points) and 9.6 min (13,266 irreducible k-points) on 32 vCPUs.", "Together these used 11 vCPU-hours."]}}